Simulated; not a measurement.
{"title": "Selective deposition: Ru(tmm)(CO)₃ [tricarbonyl(trimethylenemethane)ruthenium] on a layer of the inhibitor AcOH [acetic acid] on wurtzite CoO(0001) with 5.7 bridging OH per nm² (a model of cobalt's native oxide)", "layer": {"each_molecule_binds_by": "AcOH + OH* → C₂H₃O₂* + H₂O", "molecules_in_the_full_cell": 8, "molecules_per_nm2": 5.7, "note": "The layer is taken as given here, whether or not it would form and last at a process's temperature."}, "notation": "A star marks what is bound to the surface, and an inhibitor's group is written as its formula in square brackets.", "series": [{"series": "Selective deposition: Ru(tmm)(CO)₃ [tricarbonyl(trimethylenemethane)ruthenium] on a layer of AcOH [acetic acid] on each surface", "what_changes": "the surface"}, {"series": "Selective deposition: each precursor on a layer of AcOH [acetic acid] on wurtzite CoO(0001) with 5.7 bridging OH per nm² (a model of cobalt's native oxide)", "what_changes": "the precursor"}, {"series": "Selective deposition: Ru(tmm)(CO)₃ [tricarbonyl(trimethylenemethane)ruthenium] on a layer of each inhibitor on wurtzite CoO(0001) with 5.7 bridging OH per nm² (a model of cobalt's native oxide)", "what_changes": "the inhibitor"}], "method": {"slab": "The slab was cut from the bulk crystal, with 3 bilayers, an OH across each pair of top Co, and H on half of its back's O, so that every Co is Co(II) with four bonds. The whole slab was relaxed, and its lowest bilayer then held. An anneal with a learned potential moved half of the OH to other pairs, which r²SCAN+rVV10 found lower. Its moments are opposed, in the lowest collinear order that a search found, and its lattice is kept hexagonal. Learned potentials proposed the layer's packing. For this record DFT relaxed all but the 40 held atoms of the slab's 160 (Co₄₈C₁₆H₃₂O₆₄), in a periodic cell of 12.74 by 12.74 Å at 120° (1.40 nm²) that is 30 Å high. Those atoms and that height are the full layer's.", "dft": "Plane-wave PAW DFT, with a cutoff of 540 eV (around which the plane waves fade out), the Γ point alone, Gaussian smearing of 0.01 eV and a dipole correction. Each gas is one molecule in a box, at the same cutoff. Structures were converged on r²SCAN+rVV10's own forces, to 0.05 eV/Å, or at worst 0.1, unless a doubt says otherwise, by our optimiser, in which a learned potential only chooses the next point. Each energy is then a single point with a search for lower electronic states, magnetic ones included. That search keeps the slab's magnetic order. The values in HSE06-D3(BJ), optB88-vdW and rev-vdW-DF2 are such single points on r²SCAN+rVV10's structures, and not those methods' own minima or saddles.", "search": "The structures were proposed by the potential PET-MAD (PET-MAD-S 1.6, learned from r²SCAN without spin), with D3(BJ) added. For binding, the whole precursor was dropped on the layer from up to 30 starts, and the lowest were briefly annealed with the layer. A reaction's own start counts as bound too, unless the potential's way in to it has a hump that would hinder it. A lower start behind such a hump is noted, or listed as a reaction if it binds by over 1.8 eV. Each search's energies count from the lowest, in DFT, of a few forms of the layer alone, among them any lower one that it had itself made. These reactions were searched, unless a note says otherwise: up to three sorts with the face itself, at the roomiest places that the layer leaves, and the likeliest of a few sorts of attack on the inhibitor. For each, the precursor was lowered into the layer from up to 30 starts, held with its bonds half made, and annealed. The lowest structures were climbed to saddles, or scanned along those bonds. Where the top was low, the precursor was also drawn back out by stages, to look for a higher point on its way in. DFT then converged the best path's top and its products, but didn't follow the path between them. A saddle has a negative curvature in DFT along the reacting bonds, and may have soft unstable motions besides. Where none was reached, the top is a structure that springs held, without the springs' energy, which can lie above or below the true saddle. Where the way in has a top too, the values are for the one whose free energy at 500 K is estimated to be higher, and each rate takes whichever is higher by its own method and temperature. A second learned potential also annealed some of the best structures, and its structure is used where DFT found that clearly lower. A lower pose or path, or another reaction altogether, may exist.", "warnings": "The optimiser's points go through the program's interface for dynamics, which can warn of a trajectory's energy whenever the search jumps to an unrelated structure. A real change of electronic state at a given structure shows against its single point, and is then listed as a doubt.", "states": "All of these are r²SCAN+rVV10's, unless a key names another method. An atom's number is its place in the cell, and a bonded neighbour is any atom within about 1.3 times the sum of the covalent radii, which at a saddle can be a mere contact. Energies count from the surface before the step, with any arriving gas far away. Atoms' moments are Hirshfeld's. A slab's gap and edges are those of the whole thin slab at its k-points, surface states and underside included, so they aren't the material's own. The dipole is the whole cell's, and is positive where its positive end is on top. The room above a site is the mean distance to the inhibitors' nearest heavy atom from points 1.5, 3 and 4.5 Å above it, each counted up to 6 Å. Positions are those of the precursor and the atoms that hold it, with the vacuum along +z.", "rates": "Rates are by transition-state theory, from each named method's energies on r²SCAN+rVV10's structures, with a value for each temperature. The spread is the range of the methods' logarithms. rev-vdW-DF2 and optB88-vdW are close kin, so their agreement shows little. Gases are ideal, with their translation, rigid rotation, symmetry number and spin. Calculated vibrations are r²SCAN+rVV10's harmonic ones, of the whole molecule and of the surface's light atoms that it engages. A small imaginary one counts as real, and any under 50 cm⁻¹ is raised to that. Vibrations from the clean face are r²SCAN+rVV10's harmonic ones for the same sort of state without the inhibitor, so they leave out any entropy that crowding takes. Estimated vibrations come from a rule of ours, which turns a gas's rigid motions into soft vibrations and is fitted to calculated ones, so their prefactors are only typical ones. On 919 calculated states, most of them outside that fit, it misses the free energy's thermal part by 12% on average (about 13-fold in a rate at 280 °C), and by far more with bulky ligands, so it's shifted to match a like calculated state where there is one. For a bulky precursor that is bonded or reacting on an insulator's layer, that shift instead comes from fits of ours to how tightly its structure is held, made on about 4,000 calculated states. With each face left out in turn, they miss those states' thermal part by 5% on average (about threefold in a rate at 250 °C). They're less sure in the most crowded states, and at a top that is no saddle. Every site is taken to cover 0.2 nm², to match the calculated one, to ignore its neighbours and to trap each molecule that strikes it while it's empty. Desorption follows from that by detailed balance. “At once” marks a constant over kT/h, about 10¹³ s⁻¹, where this theory fails and no spread is given. A reaction's rate is how fast an unreacted site is converted for good, if that were its only reaction. A product can fall back until its by-product leaves, or until a further step uses it up, which is assumed to take a second. Only the time that a site spends unreacted is counted, so a rate can exceed that step's. The rate includes the wait for a molecule, so it can't exceed the collisions, and methods that all reach that limit may still differ on the barrier. Tunnelling, other conformers and a weakly bound molecule's free gliding are left out, so the spread isn't the whole error. These are single steps on an ideal face, and not rates of growth."}, "known_errors": ["This method's transition states missed our check against measurements: r²SCAN+rVV10 put 18 of 19, mostly of small molecules on silicon and metals, lower against the gas than experiments do, and was off by 0.38 eV on average (76% of their mean size, or 3.7 decades in a rate at 250 °C), and rev-vdW-DF2 by 0.30 eV (59%). A second check judged r²SCAN+rVV10's mean errors by pass marks that we fixed beforehand. Its measurements are mostly of small molecules, and its desorptions mostly of weakly bound ones, near 200 K. The 55 free-energy barriers to desorption from metals were 22% off, mostly too high, which passes, but is no better than guessing one value for all (rev-vdW-DF2 was 30% off, mostly too low, and misses). Without Au and Ag r²SCAN+rVV10's error is 32%, which would miss. The 31 on bare oxides and graphite were 18% off, which passes (rev-vdW-DF2 was 29% off, and misses). The 20 prefactors of desorption were 1.5 decades off, mostly too high, which only just passes, but is no better than guessing one value for all. The 16 free-energy barriers to a first reaction on metals were 26% off, mostly too low, which misses (rev-vdW-DF2 was 26% off, mostly too low, and misses). The 14 free-energy barriers to a layer's decomposition on metals were 51% off, mostly too high, which misses, and is no better than guessing one value for all (rev-vdW-DF2 was 50% off, and misses). The worst was four times too high, in a perfect layer that left its fragments no free site, and 3 more layers gave no value. The 10 chances that a precursor reacts at a collision were 4.2 decades off, too high in 8, which misses, and is no better than guessing one value for all (rev-vdW-DF2 was 4.0 decades off, too high in 8, and misses). About half of those references are our estimates from the dose that saturates a face, whereas the calculation is for its best site. The 12 chances that H₂ or CH₄ reacts at a collision with a metal were 1.6 decades off, too high in 12, which passes (rev-vdW-DF2 was 1.0 decades off, too high in 10, and passes). The 43 full layers' densities were 27% off, which misses. On metals the outcome was right for 42 of 43 molecules that react on heating, and 18 of 27 that leave whole, which misses. Another 5 of its slowest cases hadn't ended. No rate was checked for a precursor of Mo, Ru or Hf, on a native oxide, or for any precursor on a layer.", "The layer is one packing in a small periodic cell, on an ideal slab, and a missing molecule repeats in every cell. A real layer has a range of gaps, and boundaries and dirt, and can spread aside to make room. A co-reactant can also change it, as by hydrolysing a silane's remaining ligands. So these numbers don't say whether a real film grows. No barrier in a layer has been checked against a measurement.", "Forty cases on layers were searched again, from another seed and with twice the effort. In r²SCAN+rVV10, 76 bound states moved by 0.06 eV on average (5% of the binding), and three were lower by 0.2 to 0.9 eV. 126 reactions' tops moved by 0.15 eV (13% of their mean distance from the gas's level): 12 were lower by 0.2 to 1.3 eV, and 14 higher by 0.2 to 1.0. So the fastest rate at 250 °C moved over a hundredfold on 17 of 75 faces. Both searches share their potentials and their rules for sites, and can miss the same path.", "Outside the rates, energies are electronic ones, extrapolated to no smearing, with no zero-point, thermal or entropy terms and no spin–orbit coupling. They hold for this slab and coverage, and the slab's size wasn't varied for this case.", "These are calculated steps on ideal slabs, and no forecast of whether or where a film grows, even where the methods agree. A rule that we built on such steps called 22 of 50 published cases of selective deposition rightly (44%), where always saying “no selectivity” gets 25.", "On the cobalt oxide, rev-vdW-DF2 and optB88-vdW nearly close the slab's gap (to 0.1 and 0.2 eV, against 0.9 in r²SCAN+rVV10 and 2.6 in HSE06-D3(BJ)), so their values there deserve less trust. For two layers' loss by heat they put the products 0.4 to 1.1 eV (18 to 36%) below r²SCAN+rVV10's, where HSE06-D3(BJ) put them 0.3 eV above."], "doubts": ["A real native oxide is disordered, has the metal beneath it, and is closer to Co(OH)₂ and rock-salt CoO, whose Co has six bonds. Wurtzite stands in for those because a rock-salt slab had several orbital states within about 0.1 eV, between which repeated runs differed. No Hubbard U is applied to Co."], "on_the_full_layer": {"the_layer_alone": {"room_above_the_roomiest_site_Å": 2.6, "moments_muB": {"cell": 0.0, "Co86": 2.52, "Co85": -2.52, "Co88": 2.51, "Co87": -2.51}, "gap_eV": {"r²SCAN+rVV10": 1.03, "HSE06-D3(BJ)": 2.74}, "band_edges_from_the_vacuum_eV": {"r²SCAN+rVV10": {"highest_filled": -3.92, "lowest_empty": -2.89}, "HSE06-D3(BJ)": {"highest_filled": -5.12, "lowest_empty": -2.38}}, "dipole_e_Å": -0.49}, "binding": {"value": {"quantity": "adsorption energy of the whole precursor, which is negative where it binds", "eV": {"r²SCAN+rVV10": -0.42, "HSE06-D3(BJ)": -0.43, "optB88-vdW": -0.56, "rev-vdW-DF2": -0.36}, "agreement": "The slab's 4 methods with dispersion agree on the sign, and span 0.20 eV, or 48% of r²SCAN+rVV10's value."}, "held_by": "no bond or hydrogen bond, going by distances", "shortest_distances_Å": {"its C to an inhibitor's H": 2.58}, "height_of_its_Ru_above_the_undisturbed_layer's_highest_heavy_atom_Å": 3.2, "bader_charge_of_the_bound_molecule_e": 0.0}, "reactions": [{"sort": "loss of its CO to the gas", "equation": "Ru(tmm)(CO)₃ → Ru(tmm)(CO)₂* + CO"}, {"sort": "scission of one of its C–H bonds", "equation": "Ru(tmm)(CO)₃ → C₇H₅O₃Ru* + H*, by C–H scission"}, {"sort": "an attack at a lone pair of the inhibitor's O", "equation": "[C₂H₃O₂]* + Ru(tmm)(CO)₃ → [C₂H₃O₂]Ru(tmm)(CO)₂* + CO", "outcome": "DFT converged a saddle. On the way in between the inhibitors, the potential found no hump that lay above both its own top of the reaction and a level 1.1 eV under the gas.", "doubts": ["Some of these results are doubtful; see the notes after them."], "values": [{"quantity": "energy of the saddle, from the layer and the gas apart", "eV": {"r²SCAN+rVV10": 1.79, "HSE06-D3(BJ)": 1.84, "optB88-vdW": 1.51, "rev-vdW-DF2": 1.83}, "agreement": "The slab's 4 methods with dispersion agree on the sign, and span 0.33 eV, or 18% of r²SCAN+rVV10's value."}, {"quantity": "barrier, from the bound precursor to the saddle", "eV": {"r²SCAN+rVV10": 2.21, "HSE06-D3(BJ)": 2.27, "optB88-vdW": 2.07, "rev-vdW-DF2": 2.18}, "agreement": "The slab's 4 methods with dispersion span 0.20 eV, or 9% of r²SCAN+rVV10's value."}, {"quantity": "reaction energy with all the products on the surface, from the layer and the gas apart", "eV": {"r²SCAN+rVV10": 1.22, "HSE06-D3(BJ)": 1.33, "optB88-vdW": 1.07, "rev-vdW-DF2": 1.42}, "agreement": "The slab's 4 methods with dispersion agree on the sign, and span 0.35 eV, or 29% of r²SCAN+rVV10's value."}, {"quantity": "reaction energy with its last product in the gas, from the layer and the gas apart", "eV": {"r²SCAN+rVV10": 1.35, "HSE06-D3(BJ)": 1.35, "optB88-vdW": 1.14, "rev-vdW-DF2": 1.38}, "agreement": "The slab's 4 methods with dispersion agree on the sign, and span 0.24 eV, or 18% of r²SCAN+rVV10's value."}], "states": [{"state": "the reaction's top", "energy_eV": 1.79, "lengths_Å": {"Ru161–O122": 2.75, "Ru161–C172": 2.76}, "height_of_its_Ru_above_the_undisturbed_layer's_highest_heavy_atom_Å": 2.2, "other_changes_among_the_surface's_own_bonds": "Co81–O121 formed, and Co81–O122 parted", "bonded_neighbours_Å": {"O122": "C120 1.23", "Ru161": "C174 1.87, C176 1.88, C163 2.07, C165 2.13, C162 2.26, C164 2.33", "C172": "O173 1.13"}, "bader_charges_e": {"O122": -1.23, "Ru161": 0.88, "C172": 1.17}, "moments_muB": {"cell": 0.0, "Co85": -2.54, "Co81": 2.53, "Co86": 2.52, "Co93": 2.52}, "gap_eV": {"r²SCAN+rVV10": 1.01, "HSE06-D3(BJ)": 2.74}, "dipole_e_Å": -0.98}, {"state": "the products on the surface", "energy_eV": 1.22, "lengths_Å": {"Ru161–O122": 2.2, "Ru161–C172": 4.24}, "height_of_its_Ru_above_the_undisturbed_layer's_highest_heavy_atom_Å": 1.9, "other_changes_among_the_surface's_own_bonds": "Co81–O122 parted", "bonded_neighbours_Å": {"O122": "C120 1.24, Ru161 2.20", "Ru161": "C176 1.87, C174 1.88, C163 2.07, C165 2.17, C164 2.26, C162 2.26, O122 2.20", "C172": "O173 1.13"}, "bader_charges_e": {"O122": -1.23, "Ru161": 0.95, "C172": 1.24}, "moments_muB": {"cell": 0.0, "Co81": 2.55, "Co85": -2.55, "Co83": 2.52, "Co84": -2.52}, "gap_eV": {"r²SCAN+rVV10": 1.02, "HSE06-D3(BJ)": 2.74}, "dipole_e_Å": -1.3}, {"state": "the surface without what leaves", "energy_eV": 1.35, "lengths_Å": {"Ru161–O122": 2.2}, "height_of_its_Ru_above_the_undisturbed_layer's_highest_heavy_atom_Å": 1.7, "other_changes_among_the_surface's_own_bonds": "Co81–O121 formed, and Co81–O122 parted", "bonded_neighbours_Å": {"O122": "C120 1.23, Ru161 2.20", "Ru161": "C176 1.87, C174 1.88, C163 2.07, C165 2.17, C164 2.25, C162 2.25, O122 2.20"}, "bader_charges_e": {"O122": -1.23, "Ru161": 0.95}, "moments_muB": {"cell": 0.0, "Co81": 2.53, "Co85": -2.53, "Co86": 2.52, "Co93": 2.52}, "gap_eV": {"r²SCAN+rVV10": 1.01, "HSE06-D3(BJ)": 2.74}, "dipole_e_Å": -1.29}], "notes_on_the_results": {"doubts": ["Its saddle wasn't followed down to the reactants and the products."]}}], "not_searched": ["The layer leaves no site for addition of the face's O–H to its tmm ligand and its Ru."], "rates": {"celsius": [150, 250, 350], "gas_pressure_Pa": 10, "log10_collisions_with_a_site_per_second": [4.2, 4.2, 4.1], "the_whole_molecule": {"vibrations": "estimated", "entropy_of_adsorption_J_per_mol_K_at_250_C_and_1_bar": -184, "desorption": {"log10_rate_constant_per_second": {"r²SCAN+rVV10": ["at once", "at once", "at once"], "rev-vdW-DF2": ["at once", "at once", "at once"], "optB88-vdW": [12.2, "at once", "at once"], "HSE06-D3(BJ)": ["at once", "at once", "at once"]}}, "log10_share_of_sites_taken_if_it_did_not_react": {"r²SCAN+rVV10": [-9.7, -10.4, -10.9], "rev-vdW-DF2": [-10.4, -11.0, -11.4], "optB88-vdW": [-8.0, -9.1, -9.8], "HSE06-D3(BJ)": [-9.6, -10.4, -10.9], "spread": [2.4, 1.9, 1.6]}}, "reactions": [{"equation": "Ru(tmm)(CO)₃ → Ru(tmm)(CO)₂* + CO"}, {"equation": "Ru(tmm)(CO)₃ → C₇H₅O₃Ru* + H*, by C–H scission"}, {"equation": "[C₂H₃O₂]* + Ru(tmm)(CO)₃ → [C₂H₃O₂]Ru(tmm)(CO)₂* + CO, where the inhibitor's group is in square brackets", "vibrations": "estimated", "over_its_transition_state_from_the_bound_molecule": {"log10_prefactor_per_second_at_250_C": 13.2, "arrhenius_activation_energy_eV_at_250_C": {"r²SCAN+rVV10": 2.18, "rev-vdW-DF2": 2.16, "optB88-vdW": 2.04, "HSE06-D3(BJ)": 2.24}, "log10_rate_constant_per_second": {"r²SCAN+rVV10": [-12.7, -7.8, -4.4], "rev-vdW-DF2": [-12.5, -7.6, -4.2], "optB88-vdW": [-11.1, -6.5, -3.3], "HSE06-D3(BJ)": [-13.5, -8.4, -4.9], "spread": [2.4, 1.9, 1.6]}}, "log10_reverse_rate_constant_per_second": {"r²SCAN+rVV10": [6.1, 7.3, 8.2], "rev-vdW-DF2": [8.0, 8.9, 9.5], "optB88-vdW": [7.5, 8.5, 9.2], "HSE06-D3(BJ)": [6.7, 7.8, 8.6], "spread": [1.9, 1.6, 1.3]}, "desorption_of_its_by_product": "at once", "log10_chance_that_a_colliding_molecule_reacts_before_it_leaves": {"r²SCAN+rVV10": [-26.6, -22.4, -19.5], "rev-vdW-DF2": [-27.1, -22.8, -19.8], "optB88-vdW": [-23.3, -19.7, -17.2], "HSE06-D3(BJ)": [-27.3, -22.9, -19.9], "spread": [4.0, 3.2, 2.7]}, "log10_rate_per_site_per_second_if_it_were_the_only_reaction": {"r²SCAN+rVV10": [-22.4, -18.2, -15.3], "rev-vdW-DF2": [-22.9, -18.6, -15.7], "optB88-vdW": [-19.1, -15.5, -13.1], "HSE06-D3(BJ)": [-23.1, -18.8, -15.8], "spread": [4.0, 3.3, 2.7]}}]}}, "on_the_layer_with_one_molecule_missing": {"the_layer_alone": {"room_above_the_roomiest_site_Å": 3.8, "moments_muB": {"cell": 0.0, "Co90": 2.54, "Co94": -2.54, "Co93": 2.52, "Co85": -2.52}, "gap_eV": {"r²SCAN+rVV10": 1.0, "HSE06-D3(BJ)": 2.73}, "band_edges_from_the_vacuum_eV": {"r²SCAN+rVV10": {"highest_filled": -3.88, "lowest_empty": -2.88}, "HSE06-D3(BJ)": {"highest_filled": -5.08, "lowest_empty": -2.35}}, "dipole_e_Å": -0.48}, "binding": {"value": {"quantity": "adsorption energy of the whole precursor, which is negative where it binds", "eV": {"r²SCAN+rVV10": -0.72, "HSE06-D3(BJ)": -0.68, "optB88-vdW": -0.87, "rev-vdW-DF2": -0.57}, "agreement": "The slab's 4 methods with dispersion agree on the sign, and span 0.30 eV, or 42% of r²SCAN+rVV10's value."}, "held_by": "no bond or hydrogen bond, going by distances", "shortest_distances_Å": {"its H to an inhibitor's O": 2.3}, "height_of_its_Ru_above_the_undisturbed_layer's_highest_heavy_atom_Å": 1.7, "bader_charge_of_the_bound_molecule_e": -0.01}, "reactions": [{"sort": "loss of its CO to the gas", "equation": "Ru(tmm)(CO)₃ → Ru(tmm)(CO)₂* + CO", "outcome": "DFT converged a saddle, which in the learned potential leads from the whole precursor to the products. On the way in between the inhibitors, the potential found no hump that lay above both its own top of the reaction and a level 1.1 eV under the gas.", "doubts": ["Its by-product was started where a simple model of dispersion holds it well, so it may bind more strongly elsewhere on the surface."], "values": [{"quantity": "energy of the saddle, from the layer and the gas apart", "eV": {"r²SCAN+rVV10": 1.45, "HSE06-D3(BJ)": 1.64, "optB88-vdW": 1.25, "rev-vdW-DF2": 1.67}, "agreement": "The slab's 4 methods with dispersion agree on the sign, and span 0.42 eV, or 29% of r²SCAN+rVV10's value."}, {"quantity": "barrier, from the bound precursor to the saddle", "eV": {"r²SCAN+rVV10": 2.18, "HSE06-D3(BJ)": 2.33, "optB88-vdW": 2.12, "rev-vdW-DF2": 2.24}, "agreement": "The slab's 4 methods with dispersion span 0.21 eV, or 10% of r²SCAN+rVV10's value."}, {"quantity": "that top less the same reaction's on the clean face, each from its own reactants apart, in its own cell and at its own best site, which needn't be the same one", "eV": {"r²SCAN+rVV10": 0.76, "HSE06-D3(BJ)": 0.46, "optB88-vdW": 0.62, "rev-vdW-DF2": 0.76}, "agreement": "The slab's 4 methods with dispersion agree on the sign, and span 0.30 eV, or 39% of r²SCAN+rVV10's value."}, {"quantity": "reaction energy with all the products on the surface, from the layer and the gas apart", "eV": {"r²SCAN+rVV10": 0.89, "HSE06-D3(BJ)": 1.07, "optB88-vdW": 0.91, "rev-vdW-DF2": 1.32}, "agreement": "The slab's 4 methods with dispersion agree on the sign, and span 0.43 eV, or 48% of r²SCAN+rVV10's value."}, {"quantity": "reaction energy with its last product in the gas, from the layer and the gas apart", "eV": {"r²SCAN+rVV10": 1.04, "HSE06-D3(BJ)": 1.2, "optB88-vdW": 1.09, "rev-vdW-DF2": 1.44}, "agreement": "The slab's 4 methods with dispersion agree on the sign, and span 0.40 eV, or 38% of r²SCAN+rVV10's value."}], "states": [{"state": "the reaction's top", "energy_eV": 1.45, "lengths_Å": {"Ru156–O105": 2.82, "Ru156–C171": 2.8}, "height_of_its_Ru_above_the_undisturbed_layer's_highest_heavy_atom_Å": 0.2, "bonded_neighbours_Å": {"O105": "H106 0.97, Co94 2.00, Co90 2.01", "Ru156": "C167 1.88, C169 1.88, C158 2.07, C157 2.13, C159 2.24, C160 2.29", "C171": "O172 1.14"}, "bader_charges_e": {"O105": -1.25, "Ru156": 0.86, "C171": 1.14}, "moments_muB": {"cell": 0.0, "Co90": 2.54, "Co94": -2.53, "Co95": 2.53, "Co86": 2.52}, "gap_eV": {"r²SCAN+rVV10": 1.03, "HSE06-D3(BJ)": 2.75}, "dipole_e_Å": -0.88}, {"state": "the products on the surface", "energy_eV": 0.89, "lengths_Å": {"Ru156–O105": 2.21, "Ru156–C171": 4.2}, "height_of_its_Ru_above_the_undisturbed_layer's_highest_heavy_atom_Å": -0.7, "bonded_neighbours_Å": {"O105": "H106 0.97, Co94 1.99, Ru156 2.21", "Ru156": "C169 1.86, C167 1.89, C158 2.05, C157 2.18, C159 2.25, C160 2.26, O105 2.21", "C171": "O172 1.13"}, "bader_charges_e": {"O105": -1.23, "Ru156": 0.94, "C171": 1.21}, "moments_muB": {"cell": 0.0, "Co94": -2.57, "Co90": 2.55, "Co86": 2.52, "Co85": -2.52}, "gap_eV": {"r²SCAN+rVV10": 1.04, "HSE06-D3(BJ)": 2.75}, "dipole_e_Å": -0.67}, {"state": "the surface without what leaves", "energy_eV": 1.04, "lengths_Å": {"Ru156–O105": 2.21}, "height_of_its_Ru_above_the_undisturbed_layer's_highest_heavy_atom_Å": -0.7, "bonded_neighbours_Å": {"O105": "H106 0.97, Co94 1.99, Ru156 2.21", "Ru156": "C169 1.86, C167 1.89, C158 2.05, C157 2.18, C159 2.25, C160 2.26, O105 2.21"}, "bader_charges_e": {"O105": -1.23, "Ru156": 0.94}, "moments_muB": {"cell": 0.0, "Co94": -2.57, "Co90": 2.55, "Co85": -2.52, "Co86": 2.52}, "gap_eV": {"r²SCAN+rVV10": 1.04, "HSE06-D3(BJ)": 2.75}, "dipole_e_Å": -0.67}]}, {"sort": "addition of the face's O–H to its tmm ligand and its Ru", "equation": "O–H* + Ru(tmm)(CO)₃ → O–Ru(CO)₃(tmm·H)*, where the product has changes beyond this equation (1 C–O bond formed with the face's O)"}, {"sort": "scission of one of its C–H bonds", "equation": "Ru(tmm)(CO)₃ → C₇H₅O₃Ru* + H*, by C–H scission, and then H₂O leaves to the gas"}, {"sort": "an attack at a lone pair of the inhibitor's O", "equation": "[C₂H₃O₂]* + Ru(tmm)(CO)₃ → [C₂H₃O₂]Ru(tmm)(CO)₂* + CO", "outcome": "DFT converged a saddle. On the way in between the inhibitors, the potential found no hump that lay above both its own top of the reaction and a level 1.1 eV under the gas.", "doubts": ["Some of these results are doubtful; see the notes after them."], "values": [{"quantity": "energy of the saddle, from the layer and the gas apart", "eV": {"r²SCAN+rVV10": 2.16, "HSE06-D3(BJ)": 2.2, "optB88-vdW": 1.96, "rev-vdW-DF2": 2.25}, "agreement": "The slab's 4 methods with dispersion agree on the sign, and span 0.29 eV, or 13% of r²SCAN+rVV10's value."}, {"quantity": "barrier, from the bound precursor to the saddle", "eV": {"r²SCAN+rVV10": 2.88, "HSE06-D3(BJ)": 2.88, "optB88-vdW": 2.83, "rev-vdW-DF2": 2.83}, "agreement": "The slab's 4 methods with dispersion span 0.05 eV, or 2% of r²SCAN+rVV10's value."}, {"quantity": "reaction energy with all the products on the surface, from the layer and the gas apart", "eV": {"r²SCAN+rVV10": 0.88, "HSE06-D3(BJ)": 1.34, "optB88-vdW": 0.54, "rev-vdW-DF2": 0.83}, "agreement": "The slab's 4 methods with dispersion agree on the sign, and span 0.80 eV, or 91% of r²SCAN+rVV10's value."}, {"quantity": "reaction energy with its last product in the gas, from the layer and the gas apart", "eV": {"r²SCAN+rVV10": 1.67, "HSE06-D3(BJ)": 1.65, "optB88-vdW": 1.52, "rev-vdW-DF2": 1.76}, "agreement": "The slab's 4 methods with dispersion agree on the sign, and span 0.24 eV, or 14% of r²SCAN+rVV10's value."}], "states": [{"state": "the reaction's top", "energy_eV": 2.16, "lengths_Å": {"Ru156–O117": 2.69, "Ru156–C167": 2.85}, "height_of_its_Ru_above_the_undisturbed_layer's_highest_heavy_atom_Å": 2.1, "other_changes_among_the_surface's_own_bonds": "Co82–O116 formed, and Co82–O117 parted", "bonded_neighbours_Å": {"O117": "C115 1.23", "Ru156": "C169 1.87, C171 1.89, C158 2.07, C160 2.13, C157 2.25, C159 2.33", "C167": "O168 1.13"}, "bader_charges_e": {"O117": -1.23, "Ru156": 0.9, "C167": 1.16}, "moments_muB": {"cell": 0.0, "Co94": -2.56, "Co90": 2.54, "Co86": 2.53, "Co95": 2.53}, "gap_eV": {"r²SCAN+rVV10": 1.0, "HSE06-D3(BJ)": 2.73}, "dipole_e_Å": -0.93}, {"state": "the products on the surface", "energy_eV": 0.88, "lengths_Å": {"Ru156–O117": 2.23, "Ru156–C167": 6.86}, "height_of_its_Ru_above_the_undisturbed_layer's_highest_heavy_atom_Å": 1.5, "other_changes_among_the_surface's_own_bonds": "Co82–O116 formed, and Co82–O117 parted", "bonded_neighbours_Å": {"O117": "C115 1.24, Ru156 2.23", "Ru156": "C169 1.88, C171 1.88, C158 2.06, C160 2.16, C159 2.25, C157 2.26, O117 2.23", "C167": "O168 1.13, Co90 1.92"}, "bader_charges_e": {"O117": -1.22, "Ru156": 0.94, "C167": 1.05}, "moments_muB": {"cell": 0.0, "Co94": -2.55, "Co95": 2.55, "Co86": 2.52, "Co84": -2.52}, "gap_eV": {"r²SCAN+rVV10": 0.75, "HSE06-D3(BJ)": 2.75}, "dipole_e_Å": -1.05}, {"state": "the surface without what leaves", "energy_eV": 1.67, "lengths_Å": {"Ru156–O117": 2.24}, "height_of_its_Ru_above_the_undisturbed_layer's_highest_heavy_atom_Å": 1.5, "other_changes_among_the_surface's_own_bonds": "Co82–O116 formed, and Co82–O117 parted", "bonded_neighbours_Å": {"O117": "C115 1.24, Ru156 2.24", "Ru156": "C169 1.88, C171 1.88, C158 2.06, C160 2.16, C159 2.25, C157 2.26, O117 2.24"}, "bader_charges_e": {"O117": -1.22, "Ru156": 0.94}, "moments_muB": {"cell": 0.0, "Co94": -2.56, "Co90": 2.54, "Co95": 2.53, "Co85": -2.52}, "gap_eV": {"r²SCAN+rVV10": 1.0, "HSE06-D3(BJ)": 2.73}, "dipole_e_Å": -1.11}], "notes_on_the_results": {"doubts": ["Its saddle wasn't followed down to the reactants and the products."]}}], "rates": {"celsius": [150, 250, 350], "gas_pressure_Pa": 10, "log10_collisions_with_a_site_per_second": [4.2, 4.2, 4.1], "the_whole_molecule": {"vibrations": "estimated", "entropy_of_adsorption_J_per_mol_K_at_250_C_and_1_bar": -184, "desorption": {"log10_prefactor_per_second_at_250_C": 17.6, "arrhenius_activation_energy_eV_at_250_C": {"r²SCAN+rVV10": 0.61, "optB88-vdW": 0.76, "HSE06-D3(BJ)": 0.57}, "log10_rate_constant_per_second": {"r²SCAN+rVV10": [10.3, 11.7, 12.6], "rev-vdW-DF2": [12.1, "at once", "at once"], "optB88-vdW": [8.5, 10.3, 11.4], "HSE06-D3(BJ)": [10.7, 12.1, 12.9], "spread": [3.6, null, null]}}, "log10_share_of_sites_taken_if_it_did_not_react": {"r²SCAN+rVV10": [-6.1, -7.5, -8.5], "rev-vdW-DF2": [-7.8, -9.0, -9.7], "optB88-vdW": [-4.3, -6.1, -7.3], "HSE06-D3(BJ)": [-6.5, -7.9, -8.8], "spread": [3.5, 2.9, 2.4]}}, "reactions": [{"equation": "Ru(tmm)(CO)₃ → Ru(tmm)(CO)₂* + CO", "vibrations": "estimated", "over_its_transition_state_from_the_bound_molecule": {"log10_prefactor_per_second_at_250_C": 11.9, "log10_rate_constant_per_second": {"r²SCAN+rVV10": [-13.7, -8.9, -5.5], "rev-vdW-DF2": [-14.5, -9.5, -6.1], "optB88-vdW": [-13.0, -8.3, -5.0], "HSE06-D3(BJ)": [-15.6, -10.3, -6.7], "spread": [2.6, 2.0, 1.7]}}, "log10_rate_per_site_per_second_if_it_were_the_only_reaction": {"r²SCAN+rVV10": [-19.8, -16.4, -14.0], "rev-vdW-DF2": [-22.4, -18.5, -15.8], "optB88-vdW": [-17.3, -14.4, -12.3], "HSE06-D3(BJ)": [-22.1, -18.2, -15.5], "spread": [5.1, 4.1, 3.5]}}, {"equation": "O–H* + Ru(tmm)(CO)₃ → O–Ru(CO)₃(tmm·H)*, where the product has changes beyond this equation (1 C–O bond formed with the face's O)"}, {"equation": "Ru(tmm)(CO)₃ → C₇H₅O₃Ru* + H*, by C–H scission, and then H₂O leaves to the gas"}, {"equation": "[C₂H₃O₂]* + Ru(tmm)(CO)₃ → [C₂H₃O₂]Ru(tmm)(CO)₂* + CO, where the inhibitor's group is in square brackets", "vibrations": "estimated", "over_its_transition_state_from_the_bound_molecule": {"log10_prefactor_per_second_at_250_C": 13.3, "log10_rate_constant_per_second": {"r²SCAN+rVV10": [-20.7, -14.2, -9.8], "rev-vdW-DF2": [-20.1, -13.7, -9.4], "optB88-vdW": [-20.1, -13.8, -9.4], "HSE06-D3(BJ)": [-20.7, -14.2, -9.8], "spread": [0.6, 0.5, 0.4]}}, "log10_rate_per_site_per_second_if_it_were_the_only_reaction": {"r²SCAN+rVV10": [-26.8, -21.7, -18.3], "rev-vdW-DF2": [-27.9, -22.7, -19.1], "optB88-vdW": [-24.4, -19.9, -16.7], "HSE06-D3(BJ)": [-27.2, -22.1, -18.6], "spread": [3.5, 2.8, 2.4]}}]}}, "run_times": ["annealing of the layer with the learned potential PET-MAD and D3(BJ), 2 runs (155 to 160 atoms): 343 to 379 s each on 16 vCPUs (Intel Xeon).", "search for the precursor's poses on the layer with the learned potential PET-MAD and D3(BJ), 2 runs (172 to 177 atoms): 881 to 888 s each on 16 vCPUs (Intel Xeon).", "search for the precursor's reaction in the layer with the learned potential PET-MAD and D3(BJ), 7 runs (172 to 177 atoms): 1,741 to 3,737 s each on 16 vCPUs (AMD EPYC, Intel Xeon).", "r²SCAN+rVV10 relaxation of a molecule in the DFT code, with the learned potential PET-MAD choosing the steps, 3 runs (2 to 17 atoms): 14 to 42 s each on 8 vCPUs (AMD EPYC, Intel Xeon).", "r²SCAN+rVV10 single point of a molecule in the DFT code, with a search for lower electronic states, 3 runs (2 to 17 atoms): 18 to 45 s each on 8 vCPUs (AMD EPYC, Intel Xeon).", "r²SCAN+rVV10 relaxation, with the learned potential PET-MAD, given Zn for Co, choosing the steps, 23 runs (155 to 177 atoms): 307 to 2,185 s each on 16 vCPUs (AMD EPYC, Intel Xeon).", "anneals by molecular dynamics, and relaxations with a learned potential, and not DFT, 8 runs (172 to 177 atoms): 45 to 201 s each on one shared H100.", "r²SCAN+rVV10 single point, with a search for lower electronic states, 22 runs (155 to 177 atoms): 216 to 1,162 s each on 16 vCPUs (AMD EPYC, Intel Xeon).", "r²SCAN+rVV10 held relaxation, with the learned potential PET-MAD, given Zn for Co, choosing the steps, 18 runs (172 to 177 atoms): 273 to 3,590 s each on 16 vCPUs (AMD EPYC, Intel Xeon).", "r²SCAN+rVV10 search for a saddle in the DFT code, with the learned potential PET-MAD, given Zn for Co, choosing the steps, 6 runs (172 to 177 atoms): 645 to 3,590 s each on 16 vCPUs (AMD EPYC, Intel Xeon).", "rev-vdW-DF2 single point, with a search for lower electronic states, 5 runs (155 to 172 atoms): 110 to 665 s each on 16 vCPUs (AMD EPYC, Intel Xeon).", "optB88-vdW single point, with a search for lower electronic states, 5 runs (155 to 172 atoms): 148 to 756 s each on 16 vCPUs (AMD EPYC, Intel Xeon).", "HSE06-D3(BJ) single point, with a search for lower electronic states, 5 runs (155 to 172 atoms): 1,354 to 5,905 s each on 16 vCPUs (AMD EPYC, Intel Xeon).", "rev-vdW-DF2 single point of a molecule in the DFT code, with a search for lower electronic states, 3 runs (2 to 17 atoms): 10 to 36 s each on 8 vCPUs (AMD EPYC).", "optB88-vdW single point of a molecule in the DFT code, with a search for lower electronic states, 3 runs (2 to 17 atoms): 10 to 38 s each on 8 vCPUs (AMD EPYC).", "HSE06-D3(BJ) single point of a molecule in the DFT code, with a search for lower electronic states (17 atoms): 16 s on one H200.", "HSE06-D3(BJ) single point of a molecule in the DFT code, with a search for lower electronic states, 2 runs (2 to 3 atoms): 10 to 11 s each on 8 vCPUs (AMD EPYC).", "rev-vdW-DF2 single points on 6 structures in the DFT code, with a search for lower electronic states (177 atoms): 881 s on 16 vCPUs (AMD EPYC).", "optB88-vdW single points on 6 structures in the DFT code, with a search for lower electronic states (177 atoms): 1,184 s on 16 vCPUs (AMD EPYC).", "HSE06-D3(BJ) single points on 6 structures in the DFT code, with a search for lower electronic states (177 atoms): 8,494 s on 16 vCPUs (AMD EPYC).", "rev-vdW-DF2 single points on 11 structures in the DFT code, with a search for lower electronic states (172 atoms): 1,568 s on 16 vCPUs (AMD EPYC).", "optB88-vdW single points on 11 structures in the DFT code, with a search for lower electronic states (172 atoms): 2,996 s on 16 vCPUs (Intel Xeon).", "HSE06-D3(BJ) single points on 11 structures in the DFT code, with a search for lower electronic states (172 atoms): 18,289 s on 16 vCPUs (AMD EPYC).", "r²SCAN+rVV10 force constants by finite differences in the DFT code, 3 runs (155 to 172 atoms): 1,772 to 2,816 s each on 16 vCPUs (AMD EPYC).", "r²SCAN+rVV10 force constants by finite differences in the DFT code (17 atoms): 810 s on 8 vCPUs (AMD EPYC)."]}